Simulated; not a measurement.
{"formula": "La3TeO7", "space_group": "Cmcm", "property": "relaxed structure and formation energy", "method": {"name": "r²SCAN", "program": "dft", "known_error": "On oxides and halides in our tests, it missed measured formation enthalpies by 0.07 eV per atom and volumes by 1% on average. Its competing phases and elements may have used any of our builds. Put on one zero, their energies agreed within 0.13 meV per atom in nine of ten, but about one magnetic run in fifty ended in another state."}, "notes": ["A learned potential took the relaxation's first steps, and DFT finished it. No distortion of lower symmetry was looked for, except any that an order of spins or orbitals brings, so the crystal may be unstable against one.", "The values with spin–orbit coupling rest on a further run, with no atom moved. All the others leave it out.", "The hull is built from a list of measured and predicted phases of these elements, in the same method. Most of those were relaxed by a learned potential and then loosely by DFT, which in a few left the potential's cell as it was.", "The states at the Fermi level are averaged over about 0.1 eV.", "A label such as La1 counts that element's sites, in the structure's order.", "The formation energy is relative to double hcp La, trigonal Te and O₂ molecules.", "Our list of phases has no other structure of this formula, so none was compared."], "caution": "Some of these results are doubtful; see the notes after them.", "values": {"formation_energy_eV_per_atom": -2.918, "energy_above_hull_meV_per_atom": 86, "cohesive_energy_eV_per_atom": 6.0, "band_gap_eV": 0.0, "states_at_fermi_level_per_eV_per_atom": 0.11, "unenhanced_sommerfeld_coefficient_mJ_per_K2_per_mol_of_atoms": 0.25, "density_g_per_cm3": 6.31, "volume_Å3_per_atom": 15.7, "magnetic_order": "none", "formation_energy_with_spin_orbit_eV_per_atom": -2.912, "band_gap_with_spin_orbit_eV": 0.0, "states_at_fermi_level_with_spin_orbit_per_eV_per_atom": 0.11, "dimensions_of_bonding": 3, "is_polar": false, "nearest_neighbours_Å": {"Te–O": 2.05, "La–O": 2.34}, "neighbours": {"La1": "8 O (2 at 2.45, 2 at 2.49 and 4 at 2.76 Å) [LaO₈ cube]", "La2": "7 O at 2.34 to 2.80 Å", "Te": "6 O (4 at 2.05 and 2 at 2.06 Å) [TeO₆ octahedron, angles 85 to 95°]", "O1 and O3": "4 La at 2.34 to 2.49 Å", "O2": "2 Te at 2.06 Å (150° apart) and 2 La at 2.80 Å", "O4": "1 Te at 2.05 Å and 3 La (1 at 2.44, 1 at 2.54 and 1 at 2.76 Å)"}, "shortest_distances_of_other_pairs_Å": {"La–La": 3.7}, "lowest_mixture_of_other_formulas": [{"formula": "La6TeO12", "space_group": "R-3", "share_of_atoms": 0.576, "formation_energy_eV_per_atom": -3.271, "structure_is_by_analogy": true}, {"formula": "La2TeO6", "space_group": "P2_12_12_1", "share_of_atoms": 0.409, "formation_energy_eV_per_atom": -2.741, "structure_is_from": "the Materials Project"}, {"formula": "Te", "share_of_atoms": 0.015}], "energy_above_that_mixture_meV_per_atom": 86}, "structure": {"cell": {"a": 7.792, "b": 11.145, "c": 7.956}, "sites": [["La", "4a", 0, 0, 0], ["La", "8g", 0.2375, 0.2627, 0.25], ["Te", "4b", 0, 0.5, 0], ["O", "4c", 0, 0.1339, 0.25], ["O", "4c", 0, 0.4516, 0.25], ["O", "4c", 0, 0.8712, 0.25], ["O", "16h", 0.194, 0.3769, 0.5235]], "relaxed_in": "r²SCAN", "before_relaxation": {"source": "a calculated one from the Alexandria database", "space_group": "Cmcm", "cell": {"a": 7.838, "b": 11.188, "c": 7.987}, "sites": [["La", "4a", 0, 0, 0], ["La", "8g", 0.2379, 0.2622, 0.25], ["Te", "4b", 0, 0.5, 0], ["O", "4c", 0, 0.1346, 0.25], ["O", "4c", 0, 0.4497, 0.25], ["O", "4c", 0, 0.8713, 0.25], ["O", "16h", 0.1951, 0.3762, 0.5237]]}}, "notes_on_the_results": {"notes": ["Through its 8 O, La1 shares edges with 10 La and 2 Te. Through its 7 O, La2 shares edges with 7 La and 2 Te, and corners with 1 La and 2 Te. Through its 6 O, Te shares edges with 6 La, and corners with 4 La and 2 Te (Te–O–Te 150°).", "The relaxed crystal is itself among the listed phases, one from Alexandria.", "No lower state came from starting with parallel spins.", "Its Fermi level lies about 0.8 eV above a gap of about 1.6 eV, with 2 electrons between them for every 22 atoms, and about 1.1 eV below a gap of about 0.9 eV, with 2 holes between them for every 22 atoms.", "By the formula's charges, its Te has a partly filled s shell, so in the real crystal those ions may split into two valences and open a gap. In our tests BaBiO₃, SrBiO₃ and BiO₂ were metals with one Bi site, but had gaps in lower forms with two."]}, "run_times": {"relaxation_and_ground_state": ["The learned potential PET-MAD, first guess at the structure, which DFT may not use (22 atoms): 12 s on 4 vCPUs (AMD EPYC).", "r²SCAN single point, 2 runs (22 atoms): 17 s (60 k-points, light settings) and 32 s (36 k-points, spin-polarised) on 4 vCPUs (AMD EPYC).", "r²SCAN single point, 3 runs (22 atoms): from 10 s (60 k-points, spin-polarised, light settings) to 18 s (300 k-points) on 16 vCPUs (AMD EPYC), summing to 39 s.", "r²SCAN relaxation, 2 runs (22 atoms, 6 steps): 12 s (60 k-points) and 22 s (128 k-points) on 16 vCPUs (AMD EPYC).", "r²SCAN single point with band energies (22 atoms, 128 k-points, bands at 108 k-points): 26 s on 16 vCPUs (AMD EPYC).", "r²SCAN single point with density of states (22 atoms, 64 k-points, 512-point k-mesh for the density of states): 20 s on 16 vCPUs (AMD EPYC).", "r²SCAN+SOC single point with density of states (22 atoms, 64 k-points, 512-point k-mesh for the density of states): 64 s on 16 vCPUs (AMD EPYC).", "Together these used 53 vCPU-minutes."]}}